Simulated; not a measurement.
{"material": "amorphous Ge₉Se₈₀S₁₁", "family": "selector and phase-change alloys", "design": {"base": "Se", "second": "S", "second_percent": 11, "third": "Ge", "third_percent": 9, "fourth": null, "fourth_percent": 0}, "nominal_atomic_percent": {"Ge": 9.0, "S": 11.0, "Se": 80.0}, "method": "One cell of this glass, which learned potentials quenched from the melt and DFT then relaxed. One cell's values scatter about the glass's. The melts were cooled under a load, which was chosen to bring six trial glasses near their measured densities. So fast a quench leaves more disorder than a real glass has, and the composition may really crystallise or unmix. VASP then calculated the cells in r²SCAN+rVV10 at one k-point, without spin. A cell counts as relaxed if no force is over 0.15 eV/Å. A learned potential proposes how the ions follow a strain or a field, and directions in which it slides are pinned. That can leave one cell's modulus a fifth too high. The moduli are Voigt's averages, an upper bound. Neighbours are counted within 0.4 Å of the sum of their covalent radii but not across four-membered rings, and their means are over the atoms. The mean bond length averages each kind of bond's median. The formation energy is from the elements' crystals and molecules, whose runs had their own cutoff and k-meshes, with no correction. The electrons' responses are plain r²SCAN's. The spectrum is of independent electrons on a finer mesh, with the empty bands raised by HSE06's shift. Tauc's line is fitted where α is 100,000 to 400,000 per cm. The index is at 1550 nm, from that spectrum alone. The index leaves out the defects' absorption, below the Tauc gap or under 0.25 eV in r²SCAN. A nearly gapless cell's index can be a fifth from the others'.", "check_against_measurements": {"summary": "Against measurements on chalcogenide films and glasses, this method's mean error, and its root-mean-square error in a change, were: density 3% low and 4% (32 cases, and 1 with no value); Young's modulus 14% low and 20% (32 cases); index 7% high and 11% (18 cases); dielectric constant κ 4% high and 24% (8 cases, and 2 with no value); Tauc gap 22% low and 29% (27 cases). Over amorphous materials of all sorts, they were 1% high and 2% for 50 bond lengths, and 1% high and 13% for 53 coordination numbers. Between like materials the Tauc gap did no better than predicting no change. There were too few cases to judge dielectric constant κ. No formation energy or thermal conductivity was compared.", "properties": {"density": {"bar": "met", "least_change_taken_as_resolved": "10%"}, "Young's modulus": {"bar": "missed, with an error in a change of 20%, against a bar of 13% and 44% for predicting no change", "least_change_taken_as_resolved": "22%"}, "refractive index": {"bar": "missed, with an error in a change of 11%, against a bar of 3.5% and 22% for predicting no change", "least_change_taken_as_resolved": "13%"}, "mean bond length": {"bar": "missed, with an error in a change of 2.7% among films, against a bar of 2% and 22% for predicting no change", "least_change_taken_as_resolved": "4%"}, "mean coordination number": {"bar": "missed, with an error in a change of 13% (15% among films), against a bar of 10% and 69% for predicting no change", "least_change_taken_as_resolved": "17%"}}, "failed": {"Tauc gap, between like materials": "an error in a change of 29%, against a bar of 9% and 24% for predicting no change"}}, "atoms_in_the_cell": {"Ge": 9, "S": 11, "Se": 80}, "density_g_per_cm3": 4.023, "youngs_modulus_gpa": 12.907, "mean_coordination": 2.2, "mean_bond_length_angstrom": 2.337, "formation_energy_ev_per_atom": 0.017, "static_dielectric_constant": 10.353, "refractive_index": 2.574, "tauc_gap_ev": 1.596, "bulk_modulus_gpa": 10.351, "shear_modulus_gpa": 4.994, "electronic_dielectric_constant": 6.865, "hse06_gap_between_levels_at_gamma_ev": 1.243, "failures": [], "structure_from_the_learned_potential": {"cubic_cell_side_angstrom": 14.592, "positions_angstrom": {"Ge": [[4.943, 6.956, 9.408], [13.806, 13.759, 10.172], [12.755, 3.009, 1.063], [7.784, 4.454, 2.108], [2.89, 6.389, 11.962], [5.03, 1.638, 5.104], [12.795, 0.662, 12.525], [13.557, 9.976, 1.532], [2.583, 13.41, 9.464]], "S": [[5.899, 8.231, 10.957], [1.887, 2.128, 4.34], [2.938, 1.546, 6.017], [2.059, 11.874, 11.091], [0.319, 3.447, 1.566], [14.282, 11.89, 5.092], [11.894, 14.157, 6.554], [9.001, 2.536, 9.908], [3.68, 10.641, 10.884], [9.266, 7.066, 6.439], [0.241, 14.392, 12.077]], "Se": [[11.757, 13.505, 13.792], [3.491, 10.155, 8.738], [2.808, 12.708, 0.521], [11.351, 11.047, 4.171], [8.792, 0.551, 8.866], [10.248, 13.338, 5.398], [12.669, 5.601, 6.769], [3.654, 0.66, 10.546], [7.766, 6.003, 7.634], [3.787, 9.374, 4.753], [12.489, 11.811, 10.559], [9.425, 3.431, 0.839], [0.977, 3.482, 12.606], [9.72, 9.271, 14.422], [9.042, 12.204, 12.118], [14.189, 4.058, 5.95], [6.207, 3.629, 5.521], [1.199, 6.797, 13.566], [4.799, 1.12, 13.976], [7.037, 0.855, 0.042], [1.263, 2.231, 14.59], [0.351, 8.523, 6.112], [7.739, 8.085, 14.101], [10.511, 0.295, 0.615], [9.873, 6.022, 4.589], [8.364, 6.657, 2.88], [8.784, 10.044, 7.699], [11.398, 4.357, 8.29], [2.62, 7.945, 6.248], [12.717, 2.706, 4.686], [5.628, 4.728, 9.885], [4.748, 1.408, 2.739], [5.061, 7.984, 3.419], [12.055, 8.694, 8.794], [8.17, 0.578, 12.632], [13.78, 9.881, 13.722], [4.023, 4.891, 1.942], [6.322, 14.352, 5.909], [9.294, 9.958, 3.693], [13.426, 0.544, 5.281], [3.192, 4.038, 12.011], [3.625, 7.17, 1.697], [13.675, 6.382, 2.197], [5.916, 4.529, 0.605], [4.088, 12.327, 7.971], [7.2, 11.688, 10.765], [7.571, 11.421, 4.283], [4.832, 7.547, 12.796], [2.585, 7.1, 9.678], [7.749, 2.87, 3.881], [8.519, 6.022, 13.139], [4.158, 3.64, 8.325], [7.93, 12.039, 8.561], [0.592, 13.947, 8.285], [1.196, 9.991, 2.449], [4.911, 1.485, 8.73], [12.134, 0.969, 2.143], [12.014, 0.704, 10.265], [6.421, 11.459, 0.725], [7.515, 2.624, 11.486], [2.536, 0.584, 2.885], [9.872, 6.645, 11.399], [12.16, 11.841, 2.039], [0.284, 10.746, 6.903], [12.339, 8.244, 2.626], [11.549, 4.976, 1.586], [10.179, 10.132, 12.3], [8.353, 0.748, 6.526], [13.733, 9.901, 10.002], [4.263, 10.889, 1.271], [11.112, 10.309, 7.368], [7.253, 12.837, 2.442], [12.994, 4.024, 9.97], [1.284, 12.03, 3.605], [1.391, 9.182, 13.589], [5.84, 7.446, 7.283], [13.366, 6.234, 10.647], [12.402, 2.867, 13.283], [3.891, 13.652, 13.291], [12.023, 6.619, 12.494]]}}, "structure_relaxed_by_dft": {"cubic_cell_side_angstrom": 14.46, "positions_angstrom": {"Ge": [[4.83, 6.856, 9.266], [13.586, 13.538, 10.129], [12.609, 3.135, 1.039], [7.684, 4.485, 1.74], [2.854, 6.372, 11.86], [5.067, 1.701, 4.985], [12.746, 0.596, 12.563], [13.429, 9.918, 1.667], [2.474, 13.4, 9.227]], "S": [[5.77, 8.272, 10.711], [1.908, 2.143, 4.321], [3.009, 1.595, 5.984], [1.987, 11.683, 10.63], [0.316, 3.535, 1.569], [14.268, 11.734, 5.246], [11.848, 13.92, 6.488], [8.985, 2.679, 9.686], [3.741, 10.624, 10.477], [9.024, 7.24, 6.177], [0.277, 14.173, 11.968]], "Se": [[11.968, 13.372, 14.03], [3.83, 10.31, 8.312], [2.712, 12.517, 0.527], [11.328, 10.995, 4.391], [9.038, 0.797, 8.49], [10.155, 13.226, 5.316], [12.611, 5.645, 6.248], [3.507, 0.711, 10.43], [7.755, 6.101, 7.57], [3.611, 9.131, 4.751], [12.272, 11.565, 10.539], [9.37, 3.633, 0.421], [1.092, 3.413, 12.509], [9.7, 8.449, 0.149], [9.088, 11.757, 12.97], [14.115, 3.928, 6.014], [6.289, 3.694, 5.229], [1.163, 6.784, 13.467], [4.782, 0.941, 13.767], [7.071, 0.677, 14.28], [1.314, 2.247, 0.088], [0.301, 8.418, 6.457], [7.617, 7.782, 13.776], [10.408, 0.307, 0.629], [9.617, 6.035, 4.425], [8.159, 6.667, 2.65], [8.44, 10.15, 8.084], [11.119, 4.756, 7.906], [2.524, 7.605, 6.242], [12.609, 2.578, 4.731], [5.746, 4.741, 9.871], [4.714, 1.335, 2.648], [4.928, 7.871, 3.332], [11.863, 8.608, 8.427], [8.154, 0.419, 12.243], [13.69, 9.848, 13.718], [3.949, 4.765, 1.767], [6.472, 14.361, 5.819], [9.284, 9.865, 3.767], [13.363, 0.408, 5.159], [3.314, 4.035, 11.975], [3.491, 7.046, 1.584], [13.549, 6.435, 2.364], [5.763, 4.411, 0.317], [4.084, 12.582, 7.669], [7.324, 11.078, 11.588], [7.528, 11.294, 4.234], [4.683, 7.77, 12.601], [2.482, 6.959, 9.554], [7.727, 2.884, 3.493], [8.159, 5.93, 12.341], [4.399, 3.573, 8.224], [7.772, 11.929, 9.456], [0.407, 13.983, 8.197], [1.126, 9.664, 2.712], [4.984, 1.394, 8.699], [11.848, 1.218, 2.235], [11.697, 0.487, 10.422], [6.273, 11.209, 0.728], [7.456, 2.496, 11.224], [2.489, 0.548, 2.899], [9.634, 6.85, 10.837], [12.163, 11.873, 2.317], [0.455, 10.685, 7.084], [12.106, 8.238, 2.714], [11.41, 5.115, 1.45], [10.522, 9.896, 12.923], [8.476, 1.061, 6.212], [13.373, 9.591, 10.126], [4.138, 10.725, 1.412], [10.747, 10.416, 7.552], [7.241, 12.649, 2.34], [12.596, 4.06, 9.556], [1.362, 11.781, 3.703], [1.462, 9.174, 13.517], [5.646, 7.211, 7.079], [13.244, 6.083, 10.547], [12.368, 2.86, 13.125], [3.805, 13.355, 13.126], [11.634, 6.531, 12.18]]}}, "run_times": ["melt and quench on a learned NEP in LAMMPS, and an anneal on PET-MAD-S 1.6, 6 runs (100 atoms): 1,075 to 1,105 s each on 4 vCPUs (AMD EPYC).", "r²SCAN+rVV10 relaxation in VASP, 6 runs (100 atoms): 767 to 5,186 s each on 16 vCPUs (AMD EPYC).", "r²SCAN response to a field in VASP, 4 runs (100 atoms): 1,126 to 3,431 s each on 16 vCPUs (AMD EPYC, Intel Xeon).", "r²SCAN+rVV10 force constants in VASP, 4 runs (100 atoms): 604 to 859 s each on 16 vCPUs (AMD EPYC, Intel Xeon).", "r²SCAN+rVV10 elastic constants in VASP, 6 runs (100 atoms): 1,054 to 2,179 s each on 16 vCPUs (AMD EPYC).", "HSE06 levels in VASP, 4 runs (100 atoms): 196 to 338 s each on 16 vCPUs (AMD EPYC, Intel Xeon).", "r²SCAN optical spectrum in VASP, 4 runs (100 atoms): 579 to 848 s each on 16 vCPUs (AMD EPYC)."]}